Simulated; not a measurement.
{"formula": "YSCl", "space_group": "Pmmn", "property": "spin–orbit splittings at the band edges", "method": {"name": "r²SCAN with spin–orbit coupling", "program": "dft", "known_error": "In our tests on 11 semiconductors with no atom heavier than tellurium, r²SCAN's split-off energies were typically 5% under the measured ones (in Carrier and Wei, arXiv:cond-mat/0403409), while its gaps are usually too narrow, and its spin splittings have had only one test against measurement (Sakano et al., arXiv:1205.3005)."}, "notes": ["The bands, and so the gap, were made self-consistent with spin–orbit coupling, with no atom moved.", "The crystal has an inversion, which with time reversal keeps every level twofold, so no band's spins are split.", "Coordinates of k are in the reciprocal axes of the conventional cell.", "The remaining notes are on the crystal's structure and ground state.", "The gap in r²SCAN+rVV10 is typically 20 to 30% too narrow, by our tests."], "structure": {"origin_choice": 2, "cell": {"a": 3.998, "b": 5.345, "c": 7.439}, "sites": [["Y", "2a", 0.25, 0.25, 0.1566], ["S", "2b", 0.25, 0.75, 0.0961], ["Cl", "2b", 0.25, 0.75, 0.6071]], "relaxed_in": "r²SCAN+rVV10", "starting_structure": "a calculated one, made by putting other elements into a structure from the Materials Project or the Crystallography Open Database and relaxing it with the learned potential PET-OMat"}, "values": {"r²SCAN_gap_without_the_coupling_eV": 3.28, "r²SCAN_gap_with_the_coupling_eV": 3.26, "valence_top_at": "zone-boundary point k = (0, 0, 0.5)", "conduction_bottom_at": "Γ", "valence_spin_splitting_meV": 0, "valence_spin_splitting_coefficient_α_eV_Å": 0, "conduction_spin_splitting_meV": 0, "conduction_spin_splitting_coefficient_α_eV_Å": 0}, "ground_state": {"method": "r²SCAN+rVV10", "program": "dft", "energy_above_hull_meV_per_atom": 13, "magnetic_order": "none"}, "notes_on_the_results": {"notes": ["Without the coupling, neither edge is a threefold level that lies clear of the other bands, so no split-off energy is given.", "The remaining notes are on the crystal's structure and ground state.", "The crystal lies 13 meV per atom above another structure of this formula, one built by analogy with a form of DySCl, in space group P2_1/c."]}, "run_times": {"this_property": ["r²SCAN single point, 2 runs (6 atoms): 5 s (72 k-points) and 6 s (240 k-points) on 4 vCPUs (AMD EPYC).", "r²SCAN single point with band energies, 2 runs (6 atoms, 72 k-points): 5 s (bands at 91 k-points) and 5 s (bands at 8 k-points) on 4 vCPUs (AMD EPYC).", "r²SCAN+SOC single point with band energies (6 atoms, 72 k-points, with a search for the band edges over many further k-points): 5 s on 16 vCPUs (Intel Xeon).", "Together these used 2.7 vCPU-minutes."]}}